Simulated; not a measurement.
{"formula": "CuInTe2", "space_group": "I-42d", "property": "quasiparticle band gap", "method": {"name": "G₀W₀ from r²SCAN with the DFT code's correction for the incomplete basis, without phonons or spin–orbit coupling, but for the values that name the coupling", "program": "The DFT code, with the basis correction from", "known_error": "In our tests on 40 compounds of Cu, G₀W₀ from r²SCAN with the basis correction and the self-energy's diagonal alone missed 26 measured band gaps by 0.3 eV on average (by 14% in the median) and by 0.8 at worst, and was too wide in 6 and too narrow in 20. It lay from 0.19 eV below to 0.78 eV above the 14 measured optical gaps, which excitons can lower, and differed from them by 7% in the median. Spin–orbit coupling was included in those tests."}, "notes": ["For the gap with spin–orbit coupling, each band edge is moved as the coupling moves it in r²SCAN.", "The remaining notes are on the crystal's structure and ground state.", "The ground state's two gaps alone don't show whether spin–orbit coupling has inverted the bands."], "structure": {"cell": {"a": 6.197, "c": 12.416}, "sites": [["Cu", "4a", 0, 0, 0], ["In", "4b", 0, 0, 0.5], ["Te", "8d", 0.2157, 0.25, 0.125]], "relaxed_in": "r²SCAN+rVV10", "starting_structure": "a measured one from the Crystallography Open Database"}, "values": {"band_gap_eV": 0.96, "gap_type": "direct", "valence_top_at": "Γ", "conduction_bottom_at": "Γ", "least_direct_gap_eV": 0.96, "numerical_error_eV": 0.25, "quasiparticle_weight_at_valence_top": 0.71, "quasiparticle_weight_at_conduction_bottom": 0.75, "gap_between_the_same_states_in_r²SCAN_eV": 0.48, "gap_between_the_same_states_with_bare_exchange_eV": 7.2, "band_gap_with_spin_orbit_eV": 0.78, "least_direct_gap_with_spin_orbit_eV": 0.78}, "measured": ["The measured band gap is 1 eV, at 80 K, by optical absorption, on a single crystal, taken here to be of the form with space group I-42d (Bodnar, 2003).", "A measured gap includes the effects of vibrations and of spin–orbit coupling, which usually narrow it, and an optical one is lower again by the exciton's binding. Where the gap is indirect, a value that isn't said to be direct or indirect may be the lowest direct gap.", "Measured: band gap 0.95 eV.", "Measured: band gap 1.0 eV.", "Measured: band gap 0.95 eV (chalcopyrite, 298 K).", "Measured: band gap 1.06 eV."], "ground_state": {"method": "r²SCAN+rVV10", "program": "dft", "energy_above_hull_meV_per_atom": 0, "band_gap_eV": 0.46, "band_gap_with_spin_orbit_eV": 0.28, "magnetic_order": "none"}, "notes_on_the_results": {"notes": ["G₀W₀ starts from r²SCAN without rVV10, whose gap on this structure is 0.48 eV.", "On 75 k-points, with the screening and the empty bands cut off at 100 eV, G₀W₀'s gap is an unconverged 0.67 eV between the final edge states. Extrapolating the mesh, from 32 and 75 points, changes that by +0.05 eV. The DFT code's own correction for the incomplete basis, taken from two further runs on that finer mesh, one without it and one with it and with the program's own choice of bands and screening cutoff, changes it by +0.25 eV. The numerical error is about ±0.25 eV, mostly from the basis. The basis's share of that error isn't measured for this crystal, but is taken as 40% of the correction, and at least 0.25 eV.", "The compact d levels of Cu converge very slowly with the basis in GW, so where they form a band edge, the gap rests on the DFT code's correction for that basis, and may be off by a few tenths of an eV.", "With the coupling, r²SCAN's least direct gap is 0.30 eV. Its bands are taken not to be inverted, since the states on the gap's two sides don't exchange their weights on the elements.", "As is usual, this G₀W₀ takes only the self-energy's diagonal, and linearises the quasiparticle equation. The weights Z are from the runs without the basis correction.", "The DFT code gives the quasiparticle levels and their correction for the basis, and our own scripts extrapolate them in k-points and interpolate them onto a denser mesh of k-points."]}, "run_times": {"this_property": ["G₀W₀@r²SCAN quasiparticle energies with their ground state (8 atoms, 32 k-points, 605 bands, 100 eV screening cutoff): 72 s on 4 vCPUs (AMD EPYC).", "G₀W₀@r²SCAN quasiparticle energies with their ground state (8 atoms, 75 k-points, 605 bands, 100 eV screening cutoff): 34 s on 16 vCPUs (AMD EPYC).", "r²SCAN+rVV10 single point with band energies (8 atoms, 5×5×5 k-mesh, bands at 15 k-points): 14 s on 4 vCPUs (AMD EPYC).", "G₀W₀@r²SCAN quasiparticle energies without the basis correction, with their ground state (8 atoms, 75 k-points, 605 bands, 100 eV screening cutoff): 2.4 min on 4 vCPUs (Intel Xeon).", "G₀W₀@r²SCAN quasiparticle energies with the basis correction, with their ground state (8 atoms, 75 k-points, 374 bands, 100 eV screening cutoff): 1.9 min on 4 vCPUs (Intel Xeon).", "r²SCAN single point, 2 runs (8 atoms): 7 s (36 k-points) and 10 s (144 k-points) on 4 vCPUs (AMD EPYC).", "r²SCAN single point with band energies, 3 runs (8 atoms): from 9 s (75 k-points, bands at 7 k-points) to 18 s (5×5×5 k-mesh, bands at 61 k-points) on 4 vCPUs (AMD EPYC), summing to 38 s.", "r²SCAN+SOC single point with band energies (8 atoms, 75 k-points, with a search for the band edges over many further k-points): 13 s on 16 vCPUs (AMD EPYC).", "r²SCAN+SOC single point with band energies (8 atoms, 75 k-points, bands at 7 k-points): 32 s on 4 vCPUs (AMD EPYC).", "Together these used 41 vCPU-minutes."]}}